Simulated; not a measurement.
{"formula": "Ba2B10O17", "space_group": "P-1", "property": "an insulator's quasiparticle gap, as photoemission measures it", "method": {"name": "G₀W₀, starting from the crystal as relaxed in r²SCAN", "program": "dft", "settings": {"start": "r²SCAN"}, "as_run": ["G₀W₀ from r²SCAN, by the DFT code, on the structure that r²SCAN relaxed in the DFT code, with the screening's full dependence on frequency and without spin–orbit coupling or phonons."], "by_quantity": ["band gap, least direct gap: G₀W₀ from r²SCAN"], "in_general": "One step of many-body perturbation theory corrects a starting functional's band edges for screened exchange and correlation. Excitons, phonons and spin–orbit coupling, which usually lower absorption edges, are left out. Started from r²SCAN it averaged 0.1 eV above 24 simple solids' measured gaps, and started from HSE06 0.3, scattering by 0.2. From r²SCAN, shallow filled d levels left gaps too narrow, by 1.4 eV in CuCl and 0.5 in ZnO, probably partly because our basis is incomplete. The DFT code calculates the quasiparticle levels. Our own scripts extrapolate them in plane waves and k-points, interpolate the corrections onto the crystal's denser bands, and for heavy atoms may estimate spin–orbit coupling from its effect in r²SCAN.", "caveats": ["Leaving out phonons usually makes such a gap too wide, but G₀W₀ itself can fall short here, and the two errors then partly cancel: against measured gaps with the phonons' narrowing removed, G₀W₀ from r²SCAN was 0.3 eV too narrow in MgO and 0.9 in LiF."]}, "notes": ["G₀W₀ from r²SCAN, by the DFT code, on the structure that r²SCAN relaxed in the DFT code, with the screening's full dependence on frequency and without spin–orbit coupling or phonons."], "caution": "Some of these results are doubtful; see the notes after them.", "values": {"band_gap_by_G₀W₀_from_r²SCAN_in_eV": 9.02, "least_direct_gap_by_G₀W₀_from_r²SCAN_in_eV": 9.11, "excess_of_the_least_direct_gap_over_the_band_gap_by_G₀W₀_from_r²SCAN_in_eV": 0.09}, "structure": {"cell": {"a": 6.732, "b": 9.926, "c": 10.116, "alpha": 76.09, "beta": 82.74, "gamma": 72.88}, "sites": [["Ba", "2i", 0.2279, 0.4775, 0.2097], ["Ba", "2i", 0.2477, 0.0219, 0.278], ["B", "2i", 0.0142, 0.7686, 0.4742], ["B", "2i", 0.1356, 0.2497, 0.9798], ["B", "2i", 0.2164, 0.7069, 0.8839], ["B", "2i", 0.2365, 0.5045, 0.5308], ["B", "2i", 0.247, 0.1071, 0.6979], ["B", "2i", 0.2698, 0.9905, 0.9532], ["B", "2i", 0.2727, 0.7991, 0.6299], ["B", "2i", 0.3008, 0.3894, 0.7828], ["B", "2i", 0.3577, 0.2436, 0.4765], ["B", "2i", 0.5038, 0.729, 0.0108], ["O", "2i", 0.0509, 0.1337, 0.6602], ["O", "2i", 0.0706, 0.6654, 0.9774], ["O", "2i", 0.1343, 0.0976, 0.0087], ["O", "2i", 0.121, 0.6242, 0.4482], ["O", "2i", 0.1603, 0.3117, 0.8327], ["O", "2i", 0.1564, 0.7767, 0.7538], ["O", "2i", 0.1668, 0.2311, 0.4301], ["O", "2i", 0.1674, 0.8293, 0.5153], ["O", "2i", 0.2491, 0.498, 0.6675], ["O", "2i", 0.2949, 0.2629, 0.0552], ["O", "2i", 0.3216, 0.0087, 0.8155], ["O", "2i", 0.3642, 0.8659, 0.0396], ["O", "2i", 0.3462, 0.3953, 0.4693], ["O", "2i", 0.3976, 0.1577, 0.6145], ["O", "2i", 0.4157, 0.6702, 0.9194], ["O", "2i", 0.4742, 0.8022, 0.6258], ["O", "2i", 0.469, 0.374, 0.8519]], "relaxed_in": "r²SCAN", "starting_structure": "a measured one from the Crystallography Open Database"}, "notes_on_the_results": {"notes": ["Band gap by G₀W₀: 9.02 eV, indirect, from the zone-boundary point k = (0.5, 0, 0) to Γ. The least direct gap is 9.11 eV, at Γ. Here k is in the reciprocal axes of the conventional cell.", "In r²SCAN, G₀W₀'s two edge states lie 6.47 eV apart. With bare exact exchange in place of r²SCAN's exchange and correlation they would lie 16.1 eV apart, so screening takes back 7.1 eV. The quasiparticles' weights Z are 0.82 at the top and 0.88 at the bottom.", "Convergence: 12 k-points, with the screening and the empty bands cut off at 100 eV, give an unconverged 8.31 eV. Extrapolating the mesh, from 4 and 12 points, changes that by 0.00 eV. Extrapolating the basis, by runs with harder PAW files and cutoffs of up to 260 eV on a coarser mesh, and by a remainder that is fitted to higher cutoffs in small cells, changes it by +0.71 eV. An edge lies between the mesh's points, where the correction is interpolated. The numerical error is about ±0.11 eV, mostly from the basis.", "Leaving out phonons usually makes such a gap too wide, but G₀W₀ itself can fall short here, and the two errors then partly cancel: against measured gaps with the phonons' narrowing removed, G₀W₀ from r²SCAN was 0.3 eV too narrow in MgO and 0.9 in LiF. Spin–orbit coupling changes r²SCAN's gap by under 0.02 eV."], "on_the_method": {"caveats": ["An edge lies between the mesh's points, where the correction is interpolated. The numerical error is about ±0.11 eV, mostly from the basis."], "uncertainty_of_the_calculation": {"band gap": "0.11 eV"}}}, "run_times": {"this_calculation": ["G₀W₀@r²SCAN quasiparticle energies with their ground state, 3 runs (58 atoms): from 26 s (4 k-points, 1,573 bands, 100 eV screening cutoff) to 1.8 min (2 k-points, 3,165 bands, 165 eV screening cutoff) on 16 vCPUs (AMD EPYC), summing to 2.7 min.", "G₀W₀@r²SCAN quasiparticle energies with their ground state, 2 runs (58 atoms): 72 s (12 k-points, 1,573 bands, 100 eV screening cutoff) and 3.8 min (2 k-points, 6,111 bands, 260 eV screening cutoff) on 60 vCPUs (AMD EPYC).", "G₀W₀@r²SCAN quasiparticle energies with their ground state (58 atoms, 2 k-points, 1,573 bands, 100 eV screening cutoff): 60 s on 4 vCPUs (Intel Xeon).", "r²SCAN single point with band energies (58 atoms, 18 k-points, bands at 5 k-points): 10 s on 16 vCPUs (AMD EPYC).", "r²SCAN+SOC single point with band energies (58 atoms, 18 k-points, with a search for the band edges over many further k-points): 56 s on 16 vCPUs (AMD EPYC).", "Together these used 6.1 vCPU-hours."]}}